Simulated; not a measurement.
{"molecule": "Ni(OH)(dmamp)", "what": "How (1-dimethylamino-2-methyl-2-propoxo)(hydroxo)nickel ionises, takes up an electron and breaks into ions, in the gas", "formula": "C6H15NNiO2", "ligands": {"OH": "hydroxo", "dmamp": "1-dimethylamino-2-methyl-2-propoxo"}, "about": "Each species is calculated as one molecule in vacuum, in its lowest form found. Molecules are chosen to fill series, and some have never been made.", "series": ["The ions of M(OH)(dmamp), in the gas", "The ions of Ni(dmamp)X, in the gas", "The ions of Ni(OH)X, in the gas", "The ions of Ni(OH)₂₋ₙ(dmamp)ₙ, in the gas", "Ions by the loss of OH from M(OH)(dmamp), in the gas", "Ions by the loss of X from Ni(dmamp)X, in the gas", "Ions by the loss of OH from Ni(OH)X, in the gas", "Ions by the loss of dmamp from M(OH)(dmamp), in the gas", "Ions by the loss of dmamp from Ni(dmamp)X, in the gas", "Ions by the loss of X from Ni(OH)X, in the gas"], "method": {"program": "PySCF 2.15.1, with density fitting. Our own code converges most of its orbitals, by direct minimisation, moves the atoms, and does some of its sums in a faster order.", "structures": "Relaxed in ωB97X-D3(BJ) and def2-TZVP (def2-SVP on C and H past 12 atoms), with core potentials beyond Kr, and with diffuse s and p functions for an anion. Differences of its forces gave the harmonic vibrations. Hirshfeld's charges and spins rest on spherical, spin-restricted Hartree–Fock atoms in their ground configurations, with fractional fillings.", "search": "A neutral's shapes, conformers and spins were searched with the learned potential OrbMol-v2, and then with DFT. Each ion was relaxed in its likely spins, first in def2-SVP, from the neutral's structure, from forms that the potential proposed and, with up to 8 atoms, from stretched and bent ones. It's the lowest form that any start reached, even if its bonds changed. Other isomers weren't searched for, and may lie lower.", "energies": "Differences of single points on those structures, with all electrons and scalar relativity (X2C), in x2c-TZVPPall with diffuse s, p and d functions (on H, x2c-TZVPall with a diffuse s). Each electronic state is the lowest found in ωB97X-D3(BJ), and the other methods start from it. Open shells are unrestricted, and so is a singlet where that was found to lower it. The main method is ωB97M-V, whose VV10 term is added after convergence, and B2GP-PLYP is a double hybrid. Each species has the spin that is lowest in ωB97M-V, unless all three other functionals put another lower. PBE0, and r²SCAN more so, tend to spread a hole or an extra electron too widely, which makes such ions too stable. An anion counts only if it holds its electron, in ωB97M-V and at its own structure, since the energy of one that doesn't depends on the basis.", "shared_terms": "Every method's value includes the same spin–orbit shift, from two-component X2C with Boettger's screening, in a split-valence basis, with 30% exact and 70% non-collinear Slater exchange, whose spin part is scaled where a transition metal's spin would otherwise change. In tests that scaling itself lowered a state by up to 0.14 eV (2% of an ionisation energy), and which states had it isn't recorded. The shift can also miss much of a degenerate level's lowering, which matters most in small radicals of heavy metals. Adiabatic values and thresholds are for 0 K, with the same unscaled zero-point energies. Vertical ones have none. An affinity is positive where the anion lies below the neutral.", "neutrals_whose_search_was_refined_in_PBE0-D3(BJ)_in_dft": ["Ni(OH)(dmamp)", "Ni(dmamp)", "OH", "dmamp"]}, "checks_against_measurements": ["On 24 measured vertical ionisation energies of transition metals' compounds (d⁰ and d¹⁰ halides and oxides, metallocenes and two carbonyls), ωB97M-V is off by a mean of 0.22 eV (2.3%), which passes the limit of 5% that was set beforehand, as do its trends. It had no case like this one, so this counts as unchecked.", "On 23 measured adiabatic ionisation energies of transition metals' compounds (small oxides, carbonyls, Cp compounds and three monofluorides), ωB97M-V is off by a mean of 0.22 eV (2.9%), which passes the limit of 5% that was set beforehand, as do its trends. It had no case like this one, so this counts as unchecked.", "On 36 measured adiabatic electron affinities of transition metals' compounds (mostly oxides and carbonyls, with only two halides), ωB97M-V is off by a mean of 0.20 eV (9.8%), which passes the limit of 12% that was set beforehand, as do its trends. It had no case like this one, so this counts as unchecked.", "On 14 measured vertical detachment energies (two thirds of them of metal halides' closed-shell anions), ωB97M-V is off by a mean of 0.13 eV (2.7%), but that is too few to judge. It gave no value for 1 more. Its mean signed error is -2.0%, and its largest is 0.22 eV. Its differences between related molecules are 17% off, and 5 of the 5 that are clearly not zero have the right sign. The other methods' mean errors are PBE0-D3(BJ) 11.1% on 14, r²SCAN-D4 15.0% on 14, B2GP-PLYP-D3(BJ) 5.4% on 14, CCSD(T) 1.2% on 14.", "On 16 measured thresholds of dissociative ionisation (of halomethanes, three hydrides and three carbonyls), ωB97M-V is off by a mean of 0.25 eV (2.1%), which passes the limit of 3% that was set beforehand, as do its trends. It had no case like this one, so this counts as unchecked.", "Vertical affinities and the other thresholds have no check of their own."], "check_of_the_search": "120 of these molecules, of up to 25 atoms, were drawn at random and calculated again from other starts, with twice the search. Of 63 main-group ones, 59 kept their ionisation energies and adiabatic affinity within 0.05 eV (about 0.5% of an ionisation energy), and in 1 a value changed by over 0.2 eV or only one search found the ion. Of 57 with a transition metal, 54 kept their ionisation energies and adiabatic affinity within 0.05 eV (about 0.5% of an ionisation energy), and in none a value changed by over 0.2 eV or only one search found the ion.", "check_in_a_second_code": "Psi4 1.11 repeated ωB97M-V's single points for 56 small molecules drawn at random, from its own first guess and with no search for the electronic state. Of 99 adiabatic ionisation energies and affinities, 88 agree within 0.02 eV (about 0.2% of an ionisation energy, or 1% of an affinity), and 9 differ by over 0.1 eV. In 8 of those Psi4's total energies are the higher, as they would be if it stopped in a higher state. The median difference is 0.3 meV. ", "doubts": ["Some of these results are doubtful; see the notes after them."], "ionisation": {"vertical_ionisation_energy": {"eV": {"ωB97M-V": 8.58, "PBE0-D3(BJ)": 8.27, "r²SCAN-D4": 7.71, "B2GP-PLYP-D3(BJ)": 8.88}, "agreement": "They agree on its sign, and span 1.17 eV (14% of ωB97M-V's).", "of_which_eV": {"spin–orbit": -0.01}}, "adiabatic_ionisation_energy": {"eV": {"ωB97M-V": 8.07, "PBE0-D3(BJ)": 7.82, "r²SCAN-D4": 7.3, "B2GP-PLYP-D3(BJ)": 8.44}, "agreement": "They agree on its sign, and span 1.14 eV (14% of ωB97M-V's).", "of_which_eV": {"zero-point": 0.05, "spin–orbit": 0.0}}, "the_ion's_relaxation_from_the_neutral's_structure_in_ωB97M-V_eV": -0.57, "the_orbital_that_is_emptied_in_ωB97M-V": {"percent_on": {"O 2p": 30, "Ni 3d": 28, "N 2p": 23, "Ni 4s": 6, "H 1s": 5}, "rms_radius_Å": 1.8, "without_that_electron_it_is_a": "doublet"}}, "attachment": {"vertical_electron_affinity": {"eV": {"ωB97M-V": 0.23, "PBE0-D3(BJ)": 0.13, "r²SCAN-D4": 0.23, "B2GP-PLYP-D3(BJ)": -0.38}, "agreement": "They disagree on its sign, and span 0.61 eV (265% of ωB97M-V's).", "of_which_eV": {"spin–orbit": 0.0}}, "adiabatic_electron_affinity": {"eV": {"ωB97M-V": 0.62, "PBE0-D3(BJ)": 0.48, "r²SCAN-D4": 0.47, "B2GP-PLYP-D3(BJ)": -0.06}, "agreement": "They disagree on its sign, and span 0.68 eV (110% of ωB97M-V's).", "of_which_eV": {"zero-point": 0.12, "spin–orbit": 0.0}}, "anion's_vertical_detachment_energy": {"eV": {"ωB97M-V": 1.06, "PBE0-D3(BJ)": 0.96, "r²SCAN-D4": 1.0, "B2GP-PLYP-D3(BJ)": 0.41}, "agreement": "They agree on its sign, and span 0.65 eV (61% of ωB97M-V's).", "of_which_eV": {"spin–orbit": 0.0}}, "the_ion's_relaxation_from_the_neutral's_structure_in_ωB97M-V_eV": -0.27, "the_extra_electron's_orbital_in_the_relaxed_anion_in_ωB97M-V": {"percent_on": {"Ni 3d": 90, "O 2p": 7}, "rms_radius_Å": 1.0, "without_that_electron_it_is_a": "triplet"}}, "breaking": {"a_threshold_is": "The least energy that an electron has to bring, for two parts at rest in their lowest forms. An ion can appear later than that, since no barrier or rate of breaking is calculated, and attachment happens only at the molecule's resonances, which aren't calculated either. A negative threshold means that the step gives out energy. To break a bond into neutrals or an ion pair, an electron usually has to excite the molecule first, which can take several eV more than the energy given. Only the breaks that are listed were calculated, and another, such as one within a ligand or the loss of H2 or HX, may need less.", "breaks": [{"parts": [{"species": "Ni(dmamp)", "name": "(1-dimethylamino-2-methyl-2-propoxo)nickel", "spins": {"Ni(dmamp)": "doublet", "Ni(dmamp)⁺": "triplet", "Ni(dmamp)⁻": "triplet"}, "in_ωB97M-V_eV": {"adiabatic ionisation energy": 6.37, "adiabatic electron affinity": 0.25}}, {"species": "OH", "name": "hydroxyl radical", "spins": {"OH": "doublet", "OH⁺": "triplet", "OH⁻": "singlet"}, "in_ωB97M-V_eV": {"adiabatic ionisation energy": 12.98, "adiabatic electron affinity": 1.7}}], "thresholds": [{"bond dissociation energy at 0 K": "Ni(OH)(dmamp) → Ni(dmamp) + OH", "eV": {"ωB97M-V": 4.14, "PBE0-D3(BJ)": 4.14, "r²SCAN-D4": 4.34, "B2GP-PLYP-D3(BJ)": 4.82}, "agreement": "They agree on its sign, and span 0.68 eV (16% of ωB97M-V's).", "of_which_eV": {"zero-point": -0.16, "spin–orbit": 0.0}}, {"dissociative ionisation": "e⁻ + Ni(OH)(dmamp) → Ni(dmamp)⁺ + OH + 2 e⁻", "eV": {"ωB97M-V": 10.51, "PBE0-D3(BJ)": 10.34, "r²SCAN-D4": 10.43, "B2GP-PLYP-D3(BJ)": 10.56}, "agreement": "They agree on its sign, and span 0.22 eV (2% of ωB97M-V's).", "of_which_eV": {"zero-point": -0.12, "spin–orbit": 0.0}, "dissociation_energy_of_Ni(OH)(dmamp)⁺_into_these_in_ωB97M-V_eV": 2.44}, {"dissociative ionisation": "e⁻ + Ni(OH)(dmamp) → Ni(dmamp) + OH⁺ + 2 e⁻", "eV": {"ωB97M-V": 17.12, "PBE0-D3(BJ)": 17.1, "r²SCAN-D4": 17.33, "B2GP-PLYP-D3(BJ)": 17.75}, "agreement": "They agree on its sign, and span 0.65 eV (4% of ωB97M-V's).", "of_which_eV": {"zero-point": -0.2, "spin–orbit": 0.0}, "dissociation_energy_of_Ni(OH)(dmamp)⁺_into_these_in_ωB97M-V_eV": 9.05}, {"dissociative attachment": "e⁻ + Ni(OH)(dmamp) → Ni(dmamp)⁻ + OH", "eV": {"ωB97M-V": 3.89, "PBE0-D3(BJ)": 3.76, "r²SCAN-D4": 3.85, "B2GP-PLYP-D3(BJ)": 4.32}, "agreement": "They agree on its sign, and span 0.56 eV (14% of ωB97M-V's).", "of_which_eV": {"zero-point": -0.21, "spin–orbit": 0.0}, "dissociation_energy_of_Ni(OH)(dmamp)⁻_into_these_in_ωB97M-V_eV": 4.51}, {"dissociative attachment": "e⁻ + Ni(OH)(dmamp) → Ni(dmamp) + OH⁻", "eV": {"ωB97M-V": 2.44, "PBE0-D3(BJ)": 2.56, "r²SCAN-D4": 2.72, "B2GP-PLYP-D3(BJ)": 3.09}, "agreement": "They agree on its sign, and span 0.65 eV (27% of ωB97M-V's).", "of_which_eV": {"zero-point": -0.16, "spin–orbit": 0.0}, "dissociation_energy_of_Ni(OH)(dmamp)⁻_into_these_in_ωB97M-V_eV": 3.05}, {"ion pair": "e⁻ + Ni(OH)(dmamp) → Ni(dmamp)⁺ + OH⁻ + e⁻", "eV": {"ωB97M-V": 8.8, "PBE0-D3(BJ)": 8.76, "r²SCAN-D4": 8.81, "B2GP-PLYP-D3(BJ)": 8.82}, "agreement": "They agree on its sign, and span 0.06 eV (1% of ωB97M-V's).", "of_which_eV": {"zero-point": -0.12, "spin–orbit": 0.0}}]}, {"parts": [{"species": "Ni(OH)", "name": "hydroxonickel", "spins": {"Ni(OH)": "doublet", "Ni(OH)⁺": "triplet", "Ni(OH)⁻": "triplet"}, "in_ωB97M-V_eV": {"adiabatic ionisation energy": 8.36, "adiabatic electron affinity": 0.98}}, {"species": "dmamp", "name": "1-dimethylamino-2-methyl-2-propoxyl radical", "spins": {"dmamp": "doublet", "dmamp⁺": "singlet", "dmamp⁻": "singlet"}, "in_ωB97M-V_eV": {"adiabatic ionisation energy, to dmamp⁺ (rearranged)": 4.65, "adiabatic electron affinity": 1.93}, "notes": ["dmamp⁺ has 1 stretched or broken C–H bond (3.66 Å) and 1 new O–H contact at a bonding distance (0.97 Å).", "In the search's def2-SVP, the lowest form with the neutral's bonds is a triplet 2.9 eV higher, which may not be a minimum."]}], "thresholds": [{"bond dissociation energy at 0 K": "Ni(OH)(dmamp) → Ni(OH) + dmamp", "eV": {"ωB97M-V": 4.44, "PBE0-D3(BJ)": 4.32, "r²SCAN-D4": 4.45, "B2GP-PLYP-D3(BJ)": 5.06}, "agreement": "They agree on its sign, and span 0.74 eV (17% of ωB97M-V's).", "of_which_eV": {"zero-point": -0.17, "spin–orbit": -0.01}}, {"dissociative ionisation": "e⁻ + Ni(OH)(dmamp) → Ni(OH)⁺ + dmamp + 2 e⁻", "eV": {"ωB97M-V": 12.8, "PBE0-D3(BJ)": 12.63, "r²SCAN-D4": 12.76, "B2GP-PLYP-D3(BJ)": 13.13}, "agreement": "They agree on its sign, and span 0.50 eV (4% of ωB97M-V's).", "of_which_eV": {"zero-point": -0.18, "spin–orbit": -0.01}, "dissociation_energy_of_Ni(OH)(dmamp)⁺_into_these_in_ωB97M-V_eV": 4.73}, {"dissociative ionisation": "e⁻ + Ni(OH)(dmamp) → Ni(OH) + dmamp⁺ (rearranged) + 2 e⁻", "eV": {"ωB97M-V": 9.09, "PBE0-D3(BJ)": 9.17, "r²SCAN-D4": 9.48, "B2GP-PLYP-D3(BJ)": 9.58}, "agreement": "They agree on its sign, and span 0.49 eV (5% of ωB97M-V's).", "of_which_eV": {"zero-point": -0.05, "spin–orbit": -0.01}, "dissociation_energy_of_Ni(OH)(dmamp)⁺_into_these_in_ωB97M-V_eV": 1.02}, {"dissociative attachment": "e⁻ + Ni(OH)(dmamp) → Ni(OH)⁻ + dmamp", "eV": {"ωB97M-V": 3.46, "PBE0-D3(BJ)": 3.23, "r²SCAN-D4": 3.28, "B2GP-PLYP-D3(BJ)": 3.89}, "agreement": "They agree on its sign, and span 0.66 eV (19% of ωB97M-V's).", "of_which_eV": {"zero-point": -0.19, "spin–orbit": -0.01}, "dissociation_energy_of_Ni(OH)(dmamp)⁻_into_these_in_ωB97M-V_eV": 4.08}, {"dissociative attachment": "e⁻ + Ni(OH)(dmamp) → Ni(OH) + dmamp⁻", "eV": {"ωB97M-V": 2.51, "PBE0-D3(BJ)": 2.58, "r²SCAN-D4": 2.77, "B2GP-PLYP-D3(BJ)": 3.03}, "agreement": "They agree on its sign, and span 0.52 eV (21% of ωB97M-V's).", "of_which_eV": {"zero-point": -0.22, "spin–orbit": -0.01}, "dissociation_energy_of_Ni(OH)(dmamp)⁻_into_these_in_ωB97M-V_eV": 3.13}, {"ion pair": "e⁻ + Ni(OH)(dmamp) → Ni(OH)⁻ + dmamp⁺ (rearranged) + e⁻", "eV": {"ωB97M-V": 8.11, "PBE0-D3(BJ)": 8.09, "r²SCAN-D4": 8.31, "B2GP-PLYP-D3(BJ)": 8.41}, "agreement": "They agree on its sign, and span 0.32 eV (4% of ωB97M-V's).", "of_which_eV": {"zero-point": -0.07, "spin–orbit": -0.01}}]}], "notes": ["In ωB97M-V the lowest dissociative ionisation here is e⁻ + Ni(OH)(dmamp) → Ni(OH) + dmamp⁺ (rearranged) + 2 e⁻, at 9.09 eV. It's the lowest in the other methods too.", "Of the thresholds given, the lowest whose ion keeps its own bonds is e⁻ + Ni(OH)(dmamp) → Ni(dmamp)⁺ + OH + 2 e⁻, at 10.51 eV.", "In ωB97M-V the lowest dissociative attachment here is e⁻ + Ni(OH)(dmamp) → Ni(dmamp) + OH⁻, at 2.44 eV. Another is lower in B2GP-PLYP-D3(BJ)."]}, "structures": [{"species": "Ni(OH)(dmamp)", "spin": "triplet", "⟨S²⟩_in_ωB97M-V": 2.01, "spins_relaxed": ["singlet", "triplet"], "electronic_energies_of_other_low_spins_over_this_one_eV": {"singlet": {"ωB97M-V": 0.51, "PBE0-D3(BJ)": 0.49, "r²SCAN-D4": 0.52, "B2GP-PLYP-D3(BJ)": 0.57, "note": "This is a mixture of spins (⟨S²⟩ is 0.85 in ωB97M-V), so the pure singlet's gap may differ much. It's probably about twice as large."}}, "in_ωB97X-D3(BJ)": {"parts": [{"part": "Ni", "count": 1, "Hirshfeld_charge_e": 0.36, "Hirshfeld_spin": 1.64}, {"part": "OH", "count": 1, "distances_Å": {"Ni–O": 1.797}, "Hirshfeld_charge_e": -0.3, "Hirshfeld_spin": 0.11}, {"part": "dmamp", "count": 1, "distances_Å": {"Ni–O": 1.792, "Ni–N": 2.068}, "Hirshfeld_charge_e": -0.05, "Hirshfeld_spin": 0.25}], "angles_degrees": {"N–Ni–O": [89, 98], "O–Ni–O": [172]}, "zero_point_energy_eV": 5.866, "atoms_Å": "Ni 0.000 0.000 0.000; O 0.006 -1.329 -1.209; H -0.844 -1.708 -1.455; O -0.230 1.231 1.282; C 0.947 1.703 1.897; C 1.193 0.904 3.186; C 0.764 3.183 2.252; C 2.118 1.597 0.884; N 2.033 0.380 0.045; C 2.508 0.616 -1.326; C 2.740 -0.778 0.611; H 0.374 1.101 3.893; H 2.145 1.181 3.668; H 1.196 -0.178 2.990; H 1.677 3.612 2.699; H -0.062 3.292 2.972; H 0.507 3.759 1.349; H 2.032 2.454 0.200; H 3.105 1.663 1.378; H 2.331 -0.289 -1.922; H 3.584 0.871 -1.337; H 1.940 1.443 -1.776; H 3.831 -0.598 0.633; H 2.396 -0.974 1.632; H 2.523 -1.660 -0.008"}}, {"species": "Ni(OH)(dmamp)⁺", "spin": "doublet", "⟨S²⟩_in_ωB97M-V": 0.78, "spins_relaxed": ["doublet", "quartet"], "electronic_energies_of_other_low_spins_over_this_one_eV": {"quartet": {"ωB97M-V": 0.47, "PBE0-D3(BJ)": 0.52, "r²SCAN-D4": 0.77, "B2GP-PLYP-D3(BJ)": 0.23}}, "starts_relaxed": {"by the learned potential": 52, "by DFT": 6}, "in_ωB97X-D3(BJ)": {"parts": [{"part": "Ni", "count": 1, "Hirshfeld_charge_e": 0.52, "Hirshfeld_spin": 0.68}, {"part": "OH", "count": 1, "distances_Å": {"Ni–O": 1.696}, "Hirshfeld_charge_e": -0.11, "Hirshfeld_spin": 0.13}, {"part": "dmamp", "count": 1, "distances_Å": {"Ni–O": 1.689, "Ni–N": 1.875}, "Hirshfeld_charge_e": 0.59, "Hirshfeld_spin": 0.18}], "angles_degrees": {"N–Ni–O": [90, 107], "O–Ni–O": [163]}, "zero_point_energy_eV": 5.918, "atoms_Å": "Ni 0.000 0.000 0.000; O -1.031 -0.242 -1.325; H -1.348 0.310 -2.047; O 0.940 -0.252 1.380; C 1.766 0.810 1.895; C 3.221 0.509 1.536; C 1.588 0.848 3.412; C 1.186 2.082 1.262; N 0.590 1.777 -0.096; C -0.540 2.710 -0.359; C 1.588 1.881 -1.196; H 3.538 -0.412 2.046; H 3.874 1.329 1.871; H 3.372 0.355 0.459; H 2.165 1.681 3.844; H 1.951 -0.090 3.854; H 0.528 0.974 3.679; H 0.352 2.435 1.883; H 1.910 2.904 1.154; H -0.913 2.564 -1.379; H -0.173 3.743 -0.252; H -1.347 2.531 0.362; H 1.964 2.916 -1.235; H 2.422 1.197 -1.018; H 1.105 1.628 -2.148"}}, {"species": "Ni(OH)(dmamp)⁻", "spin": "doublet", "⟨S²⟩_in_ωB97M-V": 0.76, "spins_relaxed": ["doublet", "quartet"], "starts_relaxed": {"by the learned potential": 28, "by DFT": 3}, "in_ωB97X-D3(BJ)": {"parts": [{"part": "Ni", "count": 1, "Hirshfeld_charge_e": -0.03, "Hirshfeld_spin": 0.94}, {"part": "OH", "count": 1, "distances_Å": {"Ni–O": 1.892}, "Hirshfeld_charge_e": -0.45, "Hirshfeld_spin": 0.02}, {"part": "dmamp", "count": 1, "distances_Å": {"Ni–O": 1.949, "Ni–N": 2.174}, "Hirshfeld_charge_e": -0.52, "Hirshfeld_spin": 0.04}], "angles_degrees": {"N–Ni–O": [84, 106], "O–Ni–O": [169]}, "zero_point_energy_eV": 5.751, "atoms_Å": "Ni 0.000 0.000 0.000; O -0.137 -1.457 -1.199; H -0.476 -2.227 -0.728; O -0.207 1.569 1.138; C 0.934 1.810 1.867; C 1.031 0.846 3.075; C 0.930 3.256 2.407; C 2.181 1.676 0.939; N 2.120 0.466 0.112; C 2.478 0.687 -1.284; C 2.868 -0.662 0.646; H 0.194 1.055 3.760; H 1.981 0.941 3.637; H 0.910 -0.191 2.726; H 1.847 3.504 2.976; H 0.058 3.392 3.067; H 0.829 3.963 1.566; H 2.151 2.542 0.260; H 3.139 1.726 1.501; H 2.248 -0.225 -1.855; H 3.555 0.946 -1.404; H 1.864 1.501 -1.694; H 3.967 -0.492 0.586; H 2.601 -0.836 1.695; H 2.606 -1.563 0.071"}}], "notes_on_the_results": {"doubts": ["The double hybrid lies 0.61 eV outside the other functionals' range for Ni(OH)(dmamp) → Ni(OH) + dmamp. Either side may be wrong, as where one determinant describes a species badly.", "In the reference determinant of B2GP-PLYP-D3(BJ), Ni(OH)(dmamp)⁺ is a mixture of spins (⟨S²⟩ is 1.35, against 0.75 for a pure doublet), which makes B2GP-PLYP-D3(BJ) less sure.", "In the reference determinant of B2GP-PLYP-D3(BJ), Ni(OH)(dmamp)⁻ is a mixture of spins (⟨S²⟩ is 1.50, against 0.75 for a pure doublet), which makes B2GP-PLYP-D3(BJ) less sure.", "In B2GP-PLYP-D3(BJ), Ni(OH)(dmamp)⁻ slid away from the electronic state that it started in.", "In the reference determinant of B2GP-PLYP-D3(BJ), Ni(dmamp) is a mixture of spins (⟨S²⟩ is 1.64, against 0.75 for a pure doublet), which makes B2GP-PLYP-D3(BJ) less sure.", "In B2GP-PLYP-D3(BJ), Ni(dmamp) slid away from the electronic state that it started in.", "The methods disagree on the spin of Ni(dmamp)⁻: the singlet is lower in B2GP-PLYP-D3(BJ), by up to 0.69 eV. The relaxed Ni(dmamp)⁻ is taken as the triplet in every method.", "In B2GP-PLYP-D3(BJ), Ni(dmamp)⁻ slid away from the electronic state that it started in.", "In the reference determinant of B2GP-PLYP-D3(BJ), Ni(OH) is a mixture of spins (⟨S²⟩ is 1.60, against 0.75 for a pure doublet), which makes B2GP-PLYP-D3(BJ) less sure.", "In B2GP-PLYP-D3(BJ), Ni(OH) slid away from the electronic state that it started in.", "The methods disagree on the spin of Ni(OH)⁻: the singlet is lower in B2GP-PLYP-D3(BJ), by up to 0.42 eV. The relaxed Ni(OH)⁻ is taken as the triplet in every method.", "In ωB97M-V, Ni(OH)(dmamp)⁺ at the neutral's structure is a mixture of spins (⟨S²⟩ is 1.05, against 0.75 for a pure doublet), and no energy is corrected for that.", "In B2GP-PLYP-D3(BJ), Ni(OH)(dmamp)⁺ at the neutral's structure slid away from the electronic state that it started in.", "In the reference determinant of B2GP-PLYP-D3(BJ), Ni(OH)(dmamp)⁻ at the neutral's structure is a mixture of spins (⟨S²⟩ is 1.75, against 0.75 for a pure doublet), which makes B2GP-PLYP-D3(BJ) less sure.", "In B2GP-PLYP-D3(BJ), Ni(OH)(dmamp)⁻ at the neutral's structure slid away from the electronic state that it started in."]}, "run_times": ["ωB97X-D3(BJ) relaxations of a neutral species, with its vibrations, and its single points in four functionals and with spin–orbit coupling, and its ions at that structure, its Hartree–Fock orbitals and its dipole in small fields, in PySCF (25 atoms): 2,902 s on 16 vCPUs (Intel Xeon).", "search over the ions' shapes, conformers and spins, with the learned potential OrbMol-v2, 4 runs (3 to 25 atoms): 18 to 493 s each on 4 vCPUs (AMD EPYC).", "ωB97X-D3(BJ) relaxations of a cation, with its vibrations, and its single points in four functionals and with spin–orbit coupling, in PySCF (25 atoms): 3,202 s on 16 vCPUs (AMD EPYC).", "ωB97X-D3(BJ) relaxations of an anion, with its vibrations, and its single points in four functionals and with spin–orbit coupling, in PySCF (25 atoms): 4,104 s on 16 vCPUs (AMD EPYC).", "ωB97X-D3(BJ) relaxations of a neutral species, with its vibrations, and its single points in four functionals and with spin–orbit coupling, and its ions at that structure, its Hartree–Fock orbitals and its dipole in small fields, in PySCF, 2 runs (22 to 23 atoms): 1,934 to 4,909 s each on 8 vCPUs (AMD EPYC).", "ωB97X-D3(BJ) relaxations of a cation, with its vibrations, and its single points in four functionals and with spin–orbit coupling, in PySCF, 2 runs (22 to 23 atoms): 865 to 3,601 s each on 8 vCPUs (AMD EPYC, Intel Xeon).", "ωB97X-D3(BJ) relaxations of an anion, with its vibrations, and its single points in four functionals and with spin–orbit coupling, in PySCF, 2 runs (22 to 23 atoms): 1,267 to 5,559 s each on 8 vCPUs (AMD EPYC).", "ωB97X-D3(BJ) relaxations of a neutral species, with its vibrations, and its single points in four functionals and with spin–orbit coupling, and its ions at that structure, its Hartree–Fock orbitals and its dipole in small fields, in PySCF, 2 runs (2 to 3 atoms): 21 to 290 s each on 4 vCPUs (AMD EPYC).", "ωB97X-D3(BJ) relaxations of a cation, with its vibrations, and its single points in four functionals and with spin–orbit coupling, in PySCF, 2 runs (2 to 3 atoms): 16 to 206 s each on 4 vCPUs (AMD EPYC).", "ωB97X-D3(BJ) relaxations of an anion, with its vibrations, and its single points in four functionals and with spin–orbit coupling, in PySCF, 2 runs (2 to 3 atoms): 16 to 391 s each on 4 vCPUs (AMD EPYC).", "search over shapes, conformers and spins, with the learned potential OrbMol-v2 (3 atoms): 11 s on 4 vCPUs (AMD EPYC)."]}